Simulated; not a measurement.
{"material": "Ruddlesden–Popper Ca₃Ti₂O₇, as a (001) film at −2% biaxial strain", "wanted": "its permittivity, soft modes and gap, as a capacitor's dielectric", "series": ["Ruddlesden–Popper A₃Ti₂O₇, as a (001) film at −2% biaxial strain: A changes", "Ruddlesden–Popper Caₙ₊₁TiₙO₃ₙ₊₁, as a (001) film at −2% biaxial strain: n changes", "Ruddlesden–Popper Ca₃Ti₂O₇, as a (001) film under biaxial strain: the strain changes", "Ruddlesden–Popper Ca₃M₂O₇, as a (001) film at −2% biaxial strain: M changes"], "method": "Plane-wave PAW DFT in VASP 6.6.1 (a patched build, r10), at 0 K and without spin, in a neutral periodic cell, Ca₆Ti₄O₁₄. It has a cutoff of 600 eV, mostly the GW potentials, a correction for Pulay stress, and 16 k-points, moved a quarter of a step off Γ. The learned potential PET-MAD searched for distortions from 33 shaken starts, and PBEsol relaxed its lowest minimum. Each functional relaxed the atoms and the lattice itself, and went on downhill wherever a vibration at Γ was unstable, alone or with a strain, whose stiffness was taken from the learned potential. So only distortions with this cell's period were tried. The film is a bulk cell with no surfaces, which can stretch and shear out of its plane. Its strain is counted from the stress-free cell's lattice in the same functional, made tetragonal at its own volume, and is positive in tension. Force constants are by central differences: along all 69 directions in PBEsol, and along the soft and polar ones (12 in r²SCAN+rVV10 and 11 in the LDA) in the others, with PBEsol's between the rest. Optical permittivities and Born charges are by perturbation theory, which VASP doesn't have for meta-GGAs. So each permittivity that is labelled r²SCAN+rVV10 has that functional's structure and forces, but PBEsol's optical part and Born charges on that structure. For fields of 1 MV/cm, the atoms are relaxed at fixed strain under the field's forces on their zero-field Born charges, with the symmetry that the field leaves. Gaps are on a finer mesh through Γ. A hybrid's is for the r²SCAN+rVV10 structure, as PBEsol's gap there plus the hybrid's change from it on a coarse mesh. The dielectric-dependent hybrid is PBE0 with its share of exact exchange set to 1 over PBEsol's mean optical permittivity there.", "definitions": "Permittivities are relative and at fixed strain, for one domain with classical ions at 0 K, and have no part from moving walls, hopping defects or carriers. a, b and c are the conventional axes of the ideal Ruddlesden–Popper structure, as this cell deforms them. Where it shears them, values along a, b and c are along the three perpendicular directions that lie nearest to them. A mean is a third of the trace. A numerical range is for every force constant being 0.1 eV/Å² stiffer or softer, and a permittivity is given as over a value where a direction that carries a dipole is too flat to resolve. The permittivity between two fields is the change in electric displacement over the change in field, each applied to the relaxed cell. An axis's soft mode is the lowest transverse vibration that gives at least a tenth of the ions' permittivity along it, or else the one that gives most. Where several give about a tenth, a slight change in the forces can change which that is. Even with no strain, a film's plane can split equal vibrations, and so their share. A negative frequency is an imaginary one. A polar distortion is one that allows a polarisation which the ions on their ideal sites wouldn't, and may be only a dopant's off-centring. Shifts are from the nearest ideal sites, less the anions' mean shift. Their polarisation has no part from the electrons, and includes that of the atoms that move around a dopant or vacancy, which isn't ferroelectricity. Space groups hold within 0.012 Å, and coordinations are Hoppe's effective ones. A cell's framework is the bonds of the cations on Ti's sites, up to 1.3 times each one's mean length. The cell counts as its phase while it keeps most of the ideal framework's bonds, gains few others, and keeps roughly its shape, so it may be tilted, distorted, or rebuilt around a dopant.", "known_errors": ["Against measurements, where the first method is judged by marks that were set beforehand. In these checks alone, a cell with any polar distortion counts as having a 1/ε of 0, since none of the measured crystals is ferroelectric.", "1/ε of titanates and KTaO₃ at room temperature, in r²SCAN+rVV10, PBEsol and the LDA: 5 values are off by a mean 46%, 61% and 32%, or with signs −43%, −61% and −12% (mark 20%). That misses. Scored again afterwards, with each polar cell's own permittivity: 5 values are off by a mean 36%, 42% and 32%, or with signs −33%, −41% and −12%.", "1/ε of rutile, titanates and BaZrO₃ under 50 K, in r²SCAN+rVV10, PBEsol and the LDA: 6 values are off by a mean 32%, 49% and 31%, or with signs −27%, −49% and −2.7% (mark 20%). That misses.", "1/ε between undoped oxides or their axes, in r²SCAN+rVV10, PBEsol and the LDA: 20 changes are off by 23%, 24% and 26% of their mean size (mark 50%); the sign is right in 20, 20 and 20 of 20 (mark 80%). That passes. Scored again afterwards, with each polar cell's own permittivity: 20 changes are off by 24%, 26% and 26% of their mean size; the sign is right in 20, 19 and 20 of 20.", "Whether a crystal, alloy or strained film is ferroelectric when cold, in r²SCAN+rVV10, PBEsol and the LDA: it's right in 17, 15 and 17 of 19 (mark 80%). That passes.", "Anatase's soft mode under strain, with no measurement on strained rutile, in r²SCAN+rVV10, PBEsol and the LDA: 3 changes are off by 113%, 121% and 62% of their mean size (mark 50%); the sign is right in 3, 3 and 3 of 3 (mark 100%). That misses.", "SrTiO₃'s permittivity between ±1 MV/cm at room temperature, from a fit that is probably extrapolated, and which of two directions in rutile a field lowers more, in r²SCAN+rVV10, PBEsol and the LDA: 1 value is off by 39%, 54% and 17%, or with signs 39%, 54% and 17% (mark 30%); the sign is right in 1, 1 and 1 of 1 (mark 100%). That misses.", "Undoped oxides' soft modes at room temperature, in r²SCAN+rVV10, PBEsol and the LDA: 11 values are off by a mean 17%, 27% and 15%, or with signs −14%, −27% and −9% (mark 15%). That misses.", "Lattice constants from rutile to RuO₂, IrO₂ and SnO₂, in r²SCAN+rVV10, PBEsol and the LDA: 6 changes are off by 10%, 17% and 16% of their mean size (mark 20%); the sign is right in 6, 6 and 6 of 6 (mark 100%). That passes.", "Undoped oxides' lattice constants at room temperature, in r²SCAN+rVV10, PBEsol and the LDA: 12 values are off by a mean 0.2%, 0.3% and 1.2%, or with signs −0.2%, −0.3% and −1.2% (mark 0.5%). That passes.", "Undoped oxides' optical permittivity, which for the first method is PBEsol's on its structure, in r²SCAN+rVV10, PBEsol and the LDA: 7 values are off by a mean 15%, 16% and 15%, or with signs 15%, 16% and 15% (mark 10%). That misses.", "Undoped oxides' gaps, mostly optical ones, in HSE06, the dielectric-dependent hybrid, r²SCAN+rVV10, PBEsol and the LDA: 18 values are off by a mean 8%, 6%, 29%, 42% and 40%, or with signs −2.6%, 3.0%, −29%, −42% and −40% (mark 10%); 11 changes are off by 38%, 20%, 38%, 48% and 43% of their mean size (mark 50%); the sign is right in 10, 11, 10, 9 and 10 of 11 (mark 80%). That passes.", "A ferroelectric cell's permittivity is that of one frozen domain. So a dopant or strain that makes it more polar can lower it here, and yet raise it at room temperature, by bringing the Curie point nearer. No such permittivity has a check against measurements.", "A finer k-mesh moved a soft mode's force constant by up to 0.1 eV/Å² in rutile, anatase and SrTiO₃, which is about 3% of a permittivity of 100, and 30% of one of 1,000. Equivalent axes can differ by as much. Four cases were repeated whole on finer meshes, which moved their gaps by under 1%.", "In the first 63 repeats in Quantum ESPRESSO, with other potentials, PBEsol's 1/ε differed by a median 3%. Soft crystals differed more: KTaO₃'s permittivity was about 330 here and 2,500 there, and BaO's 109 and 75.", "The learned potential slightly favours polar forms. Of the first 135 cells that were searched again from another seed, two ended lower, by 1 and 4 meV per formula unit. "], "doubts": ["Some of these results are doubtful; see the notes after them."], "static_permittivity_normal_to_the_film": {"r²SCAN+rVV10": 29.3, "PBEsol": 30.7, "LDA": 27.9}, "static_permittivity_along_a_b_c": {"r²SCAN+rVV10": [75.2, 75.2, 29.3], "PBEsol": [81.9, 81.9, 30.7], "LDA": [65.8, 65.8, 27.9]}, "mean_static_permittivity": {"r²SCAN+rVV10": 59.9, "PBEsol": 64.9, "LDA": 53.2}, "principal_static_permittivities": {"r²SCAN+rVV10": [29.3, 72.3, 78.0], "PBEsol": [30.7, 81.7, 82.2], "LDA": [27.9, 64.9, 66.8]}, "optical_permittivity_along_a_b_c": {"PBEsol on the r²SCAN+rVV10 structure": [5.62, 5.62, 5.27], "PBEsol": [5.6, 5.6, 5.26], "LDA": [5.64, 5.64, 5.29]}, "normal to the film": {"static_permittivity's_numerical_range": {"r²SCAN+rVV10": [28.9, 29.6], "PBEsol": [30.3, 31.1], "LDA": [27.6, 28.2]}, "permittivity_between_fields_of_±1_MV_per_cm": {"r²SCAN+rVV10": 29.3, "PBEsol": 30.7, "LDA": 28.0}, "polarisation_gained_in_each_field_uC_per_cm2": {"r²SCAN+rVV10": [2.51, 2.51], "PBEsol": [2.63, 2.63], "LDA": [2.39, 2.39]}, "energy_stored_in_each_field_J_per_cm3": {"r²SCAN+rVV10": [1.25, 1.25], "PBEsol": [1.31, 1.31], "LDA": [1.2, 1.2]}}, "soft_mode_along_a_b_c_per_cm": {"r²SCAN+rVV10": [123, 123, 274], "PBEsol": [115, 115, 217], "LDA": [118, 118, 229]}, "its_share_of_the_ions'_permittivity": {"r²SCAN+rVV10": [0.2, 0.2, 0.24], "PBEsol": [0.17, 0.17, 0.18], "LDA": [0.13, 0.13, 0.14]}, "the_cell's_lowest_and_highest_optical_vibration_per_cm": {"PBEsol": [115, 823]}, "gap_eV": {"r²SCAN+rVV10": 2.99, "PBEsol": 2.57, "LDA": 2.56, "HSE06": 4.16, "dielectric-dependent hybrid": 4.26}, "dielectric-dependent_hybrid's_share_of_exact_exchange": 0.182, "space_group": {"r²SCAN+rVV10": "Cmc2_1, with a polar distortion", "PBEsol": "Cmc2_1, with a polar distortion", "LDA": "Cmc2_1, with a polar distortion"}, "a_b_c_A": {"r²SCAN+rVV10": [3.747, 3.747, 19.77], "PBEsol": [3.75, 3.75, 19.654], "LDA": [3.711, 3.711, 19.477]}, "angles_deg": {"r²SCAN+rVV10": [90.0, 90.0, 90.0], "PBEsol": [90.0, 90.0, 90.0], "LDA": [90.0, 90.0, 90.0]}, "volume_per_formula_unit_A3": {"r²SCAN+rVV10": 138.8, "PBEsol": 138.21, "LDA": 134.1}, "mean_polar_shift_of_Ti_along_a_b_c_A": {"r²SCAN+rVV10": [-0.012, 0.012, 0.0], "PBEsol": [-0.019, 0.019, 0.0], "LDA": [-0.016, 0.016, 0.0]}, "polarisation_of_the_ions'_shifts_by_formal_charges_uC_per_cm2": {"r²SCAN+rVV10": 5.2, "PBEsol": 7.3, "LDA": 6.8}, "mean_angle_at_the_anions_that_join_octahedra_deg": {"r²SCAN+rVV10": 155.6, "PBEsol": 154.9, "LDA": 154.2}, "as_a_film": {"normal_along_a_b_c": [0.0, 0.0, 1.0], "mean_stress_in_the_plane_GPa": {"r²SCAN+rVV10": -4.4, "PBEsol": -4.3, "LDA": -4.6}, "energy_over_the_stress-free_cell_meV_per_formula_unit": {"r²SCAN+rVV10": 80.1, "PBEsol": 80.2, "LDA": 85.0}}, "what_explains_them_in_r²SCAN+rVV10": {"by_element": {"Ca": {"mean_bond_A": 2.424, "shortest_bond_A": 2.284, "coordination": 6.7, "largest_shift_A": 0.2, "mean_PBEsol_born_charge_along_a_b_c_e": [2.37, 2.37, 2.67]}, "Ti": {"mean_bond_A": 1.937, "shortest_bond_A": 1.91, "coordination": 6.0, "largest_shift_A": 0.07, "mean_PBEsol_born_charge_along_a_b_c_e": [6.97, 6.97, 5.68]}, "O": {"largest_shift_A": 0.45, "mean_PBEsol_born_charge_along_a_b_c_e": [-3.01, -3.01, -2.76]}}, "framework's_bonds": {"ideal": 24, "lost": 0, "new": 0}, "valence_edge": {"over_the_mean_potential_at_the_oxygen_cores_eV": 121.79, "elements'_shares": {"O": 0.95}}, "conduction_edge": {"over_the_mean_potential_at_the_oxygen_cores_eV": 124.78, "elements'_shares": {"Ti": 0.94}}}, "changes": {"from": "Ruddlesden–Popper Ca₃Ti₂O₇, as a (001) film at 0% biaxial strain", "1000 over the static permittivity normal to the film": {"r²SCAN+rVV10": -4.4, "PBEsol": -4.8, "LDA": -4.6, "methods_agree_on_the_sign": "yes"}, "1000 over the mean static permittivity": {"r²SCAN+rVV10": 3.3, "PBEsol": 2.0, "LDA": 2.5, "methods_agree_on_the_sign": "yes"}, "the permittivity between fields of ±1 MV/cm normal to the film": {"r²SCAN+rVV10": 3.4, "PBEsol": 3.9, "LDA": 3.2, "methods_agree_on_the_sign": "yes"}, "the gap, in eV": {"r²SCAN+rVV10": 0.08, "PBEsol": 0.03, "LDA": 0.04, "HSE06": 0.06, "dielectric-dependent hybrid": 0.04, "methods_agree_on_the_sign": "yes"}}, "r²SCAN+rVV10_structure": {"cell_A": [[3.747, 3.747, 0.0], [3.747, -3.747, 0.0], [-1.874, -1.874, -9.885]], "fractional_positions": {"Ca": "0.1967 0.4727 0.3776; 0.0002 0.5336 0.0000; 0.6809 0.9727 0.3776; 0.3033 0.9727 0.6224; 0.4998 0.0336 0.0000; 0.8191 0.4727 0.6224", "Ti": "0.4017 0.4998 0.8022; 0.0983 0.9998 0.1978; 0.9006 0.9998 0.8022; 0.5994 0.4998 0.1978", "O": "0.1129 0.3021 0.8266; 0.2136 0.8021 0.8266; 0.2542 0.5132 0.6056; 0.2864 0.3021 0.1734; 0.5918 0.2015 0.7838; 0.2458 0.0132 0.3944; 0.8514 0.0132 0.6056; 0.9418 0.9877 0.0000; 0.3871 0.8021 0.1734; 0.6920 0.7015 0.7838; 0.9082 0.7015 0.2162; 0.8080 0.2015 0.2162; 0.6486 0.5132 0.3944; 0.5582 0.4877 0.0000"}}, "notes_on_the_results": {"doubts": ["In r²SCAN+rVV10, PBEsol and the LDA the cell is polar, so its permittivity may be a frozen ferroelectric's, and far from that at room temperature."]}, "run_times": ["a search with the learned potential PET-MAD, 2 runs (24 atoms): 65 to 67 s each on 16 vCPUs (Intel Xeon).", "PBEsol relaxation in VASP, 4 runs (24 atoms): 186 to 354 s each on 16 vCPUs (AMD EPYC).", "PBEsol forces on displaced atoms in VASP, 8 runs (24 atoms): 542 to 1,121 s each on 16 vCPUs (AMD EPYC, Intel Xeon).", "r²SCAN+rVV10 relaxation in VASP, 2 runs (24 atoms): 880 to 1,079 s each on 16 vCPUs (AMD EPYC).", "PBEsol permittivity and Born charges by perturbation theory in VASP, 3 runs (24 atoms): 1,169 to 2,050 s each on 16 vCPUs (AMD EPYC).", "r²SCAN+rVV10 forces on displaced atoms in VASP, 8 runs (24 atoms): 494 to 1,145 s each on 16 vCPUs (AMD EPYC).", "r²SCAN+rVV10 relaxation under constant forces in VASP (24 atoms): 2,761 s on 16 vCPUs (AMD EPYC).", "r²SCAN+rVV10 levels on a fine mesh in VASP (24 atoms): 286 s on 16 vCPUs (AMD EPYC).", "PBEsol relaxation under constant forces in VASP (24 atoms): 289 s on 16 vCPUs (AMD EPYC).", "PBEsol levels on a fine mesh in VASP, 3 runs (24 atoms): 101 to 185 s each on 16 vCPUs (AMD EPYC, Intel Xeon).", "LDA relaxation in VASP, 2 runs (24 atoms): 278 to 341 s each on 16 vCPUs (AMD EPYC).", "LDA forces on displaced atoms in VASP, 3 runs (24 atoms): 212 to 970 s each on 16 vCPUs (AMD EPYC).", "LDA permittivity and Born charges by perturbation theory in VASP (24 atoms): 1,243 s on 16 vCPUs (AMD EPYC).", "LDA relaxation under constant forces in VASP (24 atoms): 215 s on 16 vCPUs (AMD EPYC).", "LDA levels on a fine mesh in VASP (24 atoms): 134 s on 16 vCPUs (AMD EPYC).", "HSE06 single point in VASP, 2 runs (24 atoms): 586 to 724 s each on 32 vCPUs (AMD EPYC, Intel Xeon).", "dielectric-dependent hybrid single point in VASP (24 atoms): 671 s on 32 vCPUs (AMD EPYC)."]}